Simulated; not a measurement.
{"formula": "Gd2MoO3(SeO3)3", "space_group": "P-1", "property": "effective masses", "method": {"name": "r²SCAN without spin–orbit coupling or phonons, as the bare bands' conductivity masses, averaged over each edge's carriers at 300 K", "program": "The DFT code and BoltzTraP2 26.3.1"}, "notes": ["A carrier's mass is the harmonic mean over directions.", "The distance to the next band is the least at one k-point, among the states within 0.1 eV of the edge.", "Spin–orbit coupling on its heavy atoms can change the masses markedly.", "The moments are held in their order, which a real crystal may have lost at 300 K. Another order, even of nearly the same energy, can halve or double a heavy mass.", "Coordinates of k are in the reciprocal axes of the conventional cell.", "The remaining notes are on the crystal's structure and ground state.", "In a wide-gap oxide of Ti, V, Nb, Ta, Mo or W, the gap in r²SCAN is typically 0 to 15% below the measured edge of absorption, by our tests.", "r²SCAN can choose the wrong magnetic order, or give one to a crystal that really has none."], "caution": "Some of these results are doubtful; see the notes after them.", "values": {"electron_mass_mₑ": 9.9, "electron_masses_by_direction_mₑ": {"at 24° from a": 5.0, "at 27° from b": 15, "at 15° from [11−1]": 28}, "electron_density_of_states_mass_mₑ": 10, "effective_density_of_conduction_states_at_300_K_per_cm3": 8.3e+20, "conduction_bottom_at": "near k = (0.39, −0.25, 0.05)", "distance_to_the_next_conduction_band_of_its_spin_eV": 0.01, "hole_mass_mₑ": 5.4, "hole_masses_by_direction_mₑ": {"at 21° from [01−1]": 3.5, "at 19° from the normal to the bc plane": 6.1, "at 15° from [111]": 9.1}, "hole_density_of_states_mass_mₑ": 5.7, "effective_density_of_valence_states_at_300_K_per_cm3": 3.4e+20, "valence_top_at": "zone-boundary point k = (0, 0.5, 0.5)", "distance_to_the_next_valence_band_of_its_spin_eV": 0.02}, "structure": {"cell": {"a": 6.574, "b": 7.137, "c": 10.891, "alpha": 85.13, "beta": 73.03, "gamma": 86.4}, "sites": [["Gd", "2i", 0.2043, 0.1802, 0.1668], ["Gd", "2i", 0.2684, 0.3601, 0.4897], ["Mo", "2i", 0.2787, 0.1093, 0.7927], ["Se", "2i", 0.2016, 0.6602, 0.2168], ["Se", "2i", 0.2116, 0.8601, 0.5078], ["Se", "2i", 0.3398, 0.6411, 0.8592], ["O", "2i", 0.0393, 0.1901, 0.3933], ["O", "2i", 0.0573, 0.8694, 0.1972], ["O", "2i", 0.0835, 0.601, 0.3803], ["O", "2i", 0.1005, 0.4997, 0.15], ["O", "2i", 0.1788, 0.8315, 0.8208], ["O", "2i", 0.2139, 0.1682, 0.9517], ["O", "2i", 0.2808, 0.0364, 0.5842], ["O", "2i", 0.307, 0.3254, 0.7008], ["O", "2i", 0.3557, 0.6638, 0.5416], ["O", "2i", 0.4306, 0.3457, 0.2677], ["O", "2i", 0.4444, 0.7326, 0.9629], ["O", "2i", 0.455, 0.9735, 0.2345]], "relaxed_in": "r²SCAN", "starting_structure": "a measured one from the Crystallography Open Database"}, "ground_state": {"method": "r²SCAN", "program": "dft", "energy_above_hull_meV_per_atom": 0, "magnetic_order": "antiferromagnetic", "kind_of_order_is_decided_in_this_method": false}, "notes_on_the_results": {"notes": ["The remaining notes are on the crystal's structure and ground state.", "The magnetic order is undecided, since the lowest states are too close to rank with confidence."], "on_the_method": {"known_error": "We have no test on magnets or on bands as narrow as its electrons' and holes', whose masses depend strongly on the functional, and whose real carriers often hop as small polarons."}}, "run_times": {"this_property": ["r²SCAN single point with band energies, 9 runs (36 atoms, 90 k-points, spin-polarised): from 91 s (bands at 1 k-point) to 5.7 min (bands at 160 k-points) on 16 vCPUs (AMD EPYC), summing to 33 min.", "BoltzTraP2, band interpolation and Boltzmann transport (36 atoms, 18 bands, 356 irreducible k-points): 8 s on 4 vCPUs (Intel Xeon).", "Together these used 8.7 vCPU-hours."]}}